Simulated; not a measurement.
{"material": "amorphous SiO₂/largely crystalline HfO₂ with an oxide layer of 50% W and 50% Yb, at 10.9×10¹⁴ cations/cm²", "family": "thinner and thicker dipole layers between amorphous silica and largely crystalline hafnia", "design": {"dopant": "Yb", "codopant": "W", "share": 50, "cations": 12}, "added_cations_1e14_per_cm2": {"W": 5.44, "Yb": 5.44}, "method": "Learned potentials made this structure. NEP89 quenched the two films, and PET-MAD relaxed them, and then, with every mass set to 25 u, melted the middle of the stack at 5000 K, held it at 3200 K for 4.5 ps, cooled it to 1400 K in 9 ps and then to 100 K, and relaxed it. r²SCAN in VASP at 420 eV (PAW, Γ point, dipole correction) then relaxed it for up to 12 steps, towards 0.12 eV/Å. Atoms tagged 0 stayed where the potentials put them, and those tagged 2 moved as one body. A threshold shift is the vacuum step of a blank, which is the same stack with a layer of HfO₂, less this stack's. The learned potential is poor for open 4f shells, so it melted Lu in place of Yb, and only the DFT relaxation tells the two apart. There Yb is trivalent, with its 4f electrons held in the core, so their levels are left out of the gap. Our DFT code has no PAW file of Eu, Gd or Yb with 4f in the core, so VASP calculated these cells. The undoped ones are our DFT code's. The blank's layer has as many cations as this one. What HSE06 adds to the blank is taken from a blank with eight. No cell was tested for whether bonds still join the silica to the hafnia.", "check_against_measurements": "At this dose the method failed its check. With La, Al and Y, mean shifts from the blank were 0.37 V off, where predicting no shift gives 0.29, though the three came out in the measured order. From the stack with no layer, which wasn't the check's zero, they were 0.20 V off. The measured values were interpolated or scaled from other doses, and the other elements and quantities are unchecked at this one. No measured shift was compared for W. No measured shift was compared for Yb.", "limits": "There is no silicon channel, gate metal or fixed charge, and the layer was put at the interface by hand. The potentials have no explicit long-range electrostatics. PET-MAD's energies favour large dipoles more than r²SCAN's do, so it probably exaggerates differences between layers. The slab's free faces can set its gap. The melt's height is fixed by an assumed volume for each oxide, which the added thickness mostly repeats.", "note": "This is one small glass. Its step scatters from glass to glass by 0.6 to 1.2 V, depending on the layer, so only the mean of many is a prediction. A state's shares are of its weight inside VASP's PAW spheres, and another division would give other shares.", "zero_of_the_shifts": "The blank only adds HfO₂ to HfO₂, which should shift nothing, yet its vacuum step lies 0.41 ± 0.05 V from that of the stack with no layer, for an unknown cause. So the zero of these shifts is unsure by about that much, and those from the blank were mostly more negative than the measured ones. This layer's mean shift is negative from the blank and positive from the stack with no layer, so the calculation doesn't show which way it moves a threshold.", "threshold_shift_of_all_cells_V": {"mean": -0.281, "standard_error": 0.092, "cells": 128, "mean_from_the_stack_with_no_layer": 0.129}, "r2SCAN": {"vacuum_step_hafnia_less_silica_eV": -1.815, "slab_gap_eV": 1.935, "highest_filled_state_shares": {"O": 0.95, "Si": 0.0, "Hf": 0.0, "W": 0.0, "Yb": 0.05}, "lowest_empty_state_shares": {"O": 0.21, "Si": 0.0, "Hf": 0.01, "W": 0.75, "Yb": 0.03}, "threshold_shift_V": 0.06, "largest_force_left_eV_per_angstrom": 0.38, "dopants": {"W": {"effective_coordination_number": 4.54, "oxygen_bond_angstrom": 1.836, "share_of_its_oxygens_on_Si": 0.16, "share_of_its_oxygens_on_Hf": 0.24}, "Yb": {"effective_coordination_number": 5.14, "oxygen_bond_angstrom": 2.182, "share_of_its_oxygens_on_Si": 0.32, "share_of_its_oxygens_on_Hf": 0.25}}, "Si_O_Si_bridges": 42, "oxygens_on_one_Si": 12, "O_O_bonds": 0}, "structure_from_the_learned_potentials": {"cell_angstrom": [10.5, 10.5, 32.0], "elements": "O Si O Si O O O O O O Si O Si O O O O Si O Si O O O Si O O Si O O O O Si Si Si O O Si O Si O O O O O O O Si Si Si O Si O Si Si O Si O O O O Si O Si Si O O O O O O Si O O Hf O O Hf Hf Hf Hf O Hf O O Hf O Hf Hf Hf Hf O Hf O O O Hf O O Hf Hf O O O O O O O O O O O Hf Hf O O O O O Hf O Hf Hf O Hf Hf O O O Hf O O O O O O O Hf O O O O O O O O W O Yb W O W W W O O O O O O O O Yb O Yb W Yb O O O O O O O Yb O O O O O O O Yb O", "tags": "011100111010010010100100011001100000111000110001110100000111101111111011211212222112122221111221122112222122121211212221211211122221121111121211111111111111111111111111111111111111111", "positions_angstrom": [[3.092, 1.121, 7.801], [8.476, 8.224, 16.81], [5.422, 6.175, 9.785], [5.691, 7.677, 10.384], [2.183, 6.984, 6.01], [3.866, 6.94, 8.05], [1.455, 2.215, 9.724], [10.277, 8.272, 10.177], [2.879, 9.417, 12.03], [9.058, 6.115, 8.719], [3.567, 9.83, 10.665], [5.565, 9.463, 7.643], [1.804, 0.98, 8.766], [0.174, 5.705, 10.591], [3.583, 2.873, 5.987], [0.832, 9.074, 6.648], [7.303, 1.254, 10.448], [8.568, 6.41, 7.209], [2.207, 10.202, 9.726], [7.041, 9.083, 8.204], [3.903, 4.361, 8.284], [9.372, 8.101, 18.239], [1.005, 6.893, 8.321], [4.42, 4.039, 6.77], [9.868, 6.897, 6.319], [5.918, 7.437, 11.968], [5.748, 1.678, 10.888], [9.535, 0.22, 5.64], [8.294, 2.97, 8.27], [1.164, 1.1, 12.14], [2.845, 3.338, 11.553], [8.001, 0.454, 6.173], [0.483, 0.132, 6.375], [3.167, 1.306, 6.196], [6.786, 10.088, 5.435], [8.024, 4.979, 6.586], [2.949, 4.952, 11.83], [6.777, 5.02, 12.639], [8.113, 4.153, 12.577], [7.524, 7.674, 7.451], [7.779, 2.079, 5.994], [0.487, 0.898, 7.822], [6.896, 8.597, 9.747], [7.865, 9.709, 17.044], [7.997, 10.326, 7.702], [5.934, 3.531, 6.976], [3.774, 6.914, 6.406], [7.576, 2.797, 9.808], [1.472, 2.467, 11.31], [4.562, 0.638, 10.578], [7.532, 3.424, 6.918], [4.273, 5.344, 12.61], [3.947, 5.738, 9.157], [5.308, 9.598, 6.046], [4.627, 8.132, 5.694], [0.841, 7.464, 6.798], [4.285, 0.281, 5.628], [5.907, 3.047, 9.961], [3.074, 2.53, 13.982], [1.815, 8.089, 15.438], [0.324, 8.657, 14.727], [4.343, 5.45, 5.942], [10.339, 6.832, 9.491], [5.662, 6.146, 12.931], [8.277, 3.638, 11.006], [9.351, 5.196, 12.876], [0.289, 3.408, 11.864], [2.915, 5.681, 10.375], [0.257, 8.191, 13.224], [1.712, 0.873, 5.563], [0.206, 5.032, 12.027], [5.56, 2.022, 12.505], [3.678, 3.135, 24.558], [6.474, 8.442, 21.319], [0.473, 10.242, 14.846], [8.878, 8.381, 26.513], [1.271, 8.476, 21.289], [10.175, 3.13, 26.141], [2.264, 8.383, 25.04], [4.927, 3.131, 26.142], [6.398, 10.131, 24.751], [6.546, 1.242, 20.898], [5.824, 5.447, 18.79], [8.927, 6.63, 24.555], [9.167, 10.178, 22.402], [8.878, 1.383, 26.513], [10.175, 6.63, 26.141], [10.176, 10.13, 26.142], [7.512, 1.38, 25.037], [1.426, 4.714, 21.281], [2.289, 6.622, 21.113], [4.129, 3.129, 22.449], [8.316, 4.189, 20.553], [8.927, 10.129, 24.555], [3.629, 8.383, 26.516], [6.544, 4.975, 20.939], [6.686, 0.882, 18.869], [3.628, 4.887, 26.517], [2.262, 4.884, 25.041], [3.796, 6.645, 22.508], [7.608, 6.769, 20.961], [0.819, 4.881, 26.563], [3.628, 1.384, 26.515], [8.878, 4.882, 26.514], [1.15, 6.632, 24.752], [0.187, 3.07, 20.991], [8.929, 3.131, 24.554], [6.072, 8.38, 26.561], [10.33, 1.342, 22.714], [6.4, 3.13, 24.752], [4.15, 6.6, 17.069], [4.926, 10.13, 26.142], [1.303, 1.336, 21.302], [7.757, 8.425, 22.927], [6.071, 1.38, 26.564], [7.876, 9.847, 20.813], [1.149, 3.131, 24.754], [1.15, 10.133, 24.753], [7.513, 4.88, 25.037], [7.751, 1.397, 22.776], [2.262, 1.382, 25.041], [9.056, 6.624, 22.425], [10.308, 7.084, 20.458], [7.512, 8.381, 25.038], [3.951, 10.166, 22.455], [2.62, 4.86, 22.96], [5.087, 1.366, 22.583], [3.678, 10.132, 24.557], [4.926, 6.63, 26.141], [6.399, 6.63, 24.75], [3.678, 6.634, 24.557], [10.321, 5.041, 22.467], [5.316, 10.075, 20.904], [0.82, 8.381, 26.565], [7.739, 4.86, 22.862], [2.564, 1.34, 22.913], [9.05, 3.082, 22.274], [5.069, 5.008, 22.417], [0.033, 10.133, 20.757], [0.82, 1.38, 26.565], [2.711, 3.095, 21.025], [6.071, 4.88, 26.563], [5.027, 8.333, 22.744], [10.287, 8.362, 22.643], [10.189, 2.761, 15.136], [4.79, 2.283, 14.198], [2.533, 10.118, 20.961], [0.828, 9.38, 11.63], [8.457, 2.665, 15.684], [1.754, 9.547, 17.701], [2.822, 8.042, 16.948], [4.93, 7.065, 18.843], [2.266, 0.798, 17.871], [3.975, 0.93, 18.213], [5.283, 3.653, 15.185], [2.503, 8.421, 22.916], [5.716, 3.102, 20.87], [4.786, 0.839, 15.193], [4.14, 9.162, 16.621], [5.652, 6.569, 14.454], [7.77, 4.193, 16.222], [9.609, 3.369, 19.08], [9.07, 2.047, 17.459], [5.921, 0.176, 17.034], [10.367, 6.498, 18.691], [6.103, 5.577, 16.151], [6.068, 8.384, 18.842], [7.213, 1.377, 15.664], [1.174, 1.569, 19.086], [4.972, 6.867, 20.699], [9.613, 8.101, 15.654], [2.022, 1.631, 16.371], [0.804, 4.93, 19.323], [1.141, 1.575, 14.305], [8.605, 1.769, 20.405], [3.249, 7.896, 18.92], [1.249, 6.882, 17.604], [1.645, 5.425, 12.69], [8.042, 3.027, 13.746], [7.343, 7.13, 16.691], [4.367, 8.564, 10.105], [8.699, 0.164, 18.88], [9.158, 5.381, 18.094]]}, "structure_after_r2SCAN": {"cell_angstrom": [10.5, 10.5, 32.0], "elements": "O Si O Si O O O O O O Si O Si O O O O Si O Si O O O Si O O Si O O O O Si Si Si O O Si O Si O O O O O O O Si Si Si O Si O Si Si O Si O O O O Si O Si Si O O O O O O Si O O Hf O O Hf Hf Hf Hf O Hf O O Hf O Hf Hf Hf Hf O Hf O O O Hf O O Hf Hf O O O O O O O O O O O Hf Hf O O O O O Hf O Hf Hf O Hf Hf O O O Hf O O O O O O O Hf O O O O O O O O W O Yb W O W W W O O O O O O O O Yb O Yb W Yb O O O O O O O Yb O O O O O O O Yb O", "tags": "011100111010010010100100011001100000111000110001110100000111101111111011211212222112122221111221122112222122121211212221211211122221121111121211111111111111111111111111111111111111111", "positions_angstrom": [[3.092, 1.121, 7.801], [8.758, 8.21, 16.759], [5.431, 6.169, 9.775], [5.709, 7.666, 10.383], [2.183, 6.984, 6.01], [3.866, 6.94, 8.05], [1.514, 2.238, 9.708], [10.255, 8.31, 10.146], [2.853, 9.445, 12.036], [9.058, 6.115, 8.719], [3.565, 9.828, 10.673], [5.565, 9.463, 7.643], [1.804, 0.98, 8.766], [0.205, 5.773, 10.603], [3.583, 2.873, 5.987], [0.832, 9.074, 6.648], [7.329, 1.193, 10.368], [8.568, 6.41, 7.209], [2.205, 10.192, 9.719], [7.041, 9.083, 8.204], [3.903, 4.361, 8.284], [9.673, 8.082, 18.174], [1.005, 6.893, 8.321], [4.42, 4.039, 6.77], [9.868, 6.897, 6.319], [6.003, 7.398, 11.948], [5.788, 1.634, 10.847], [9.535, 0.22, 5.64], [8.294, 2.97, 8.27], [1.25, 1.149, 12.119], [2.897, 3.369, 11.581], [8.001, 0.454, 6.173], [0.483, 0.132, 6.375], [3.167, 1.306, 6.196], [6.786, 10.088, 5.435], [8.024, 4.979, 6.586], [2.994, 4.985, 11.86], [6.788, 4.915, 12.59], [8.173, 4.118, 12.534], [7.524, 7.674, 7.451], [7.779, 2.079, 5.994], [0.487, 0.898, 7.822], [6.899, 8.602, 9.748], [8.187, 9.711, 16.981], [7.997, 10.326, 7.702], [5.934, 3.531, 6.976], [3.774, 6.914, 6.406], [7.603, 2.76, 9.786], [1.526, 2.518, 11.287], [4.557, 0.637, 10.582], [7.532, 3.424, 6.918], [4.307, 5.396, 12.651], [3.947, 5.738, 9.157], [5.308, 9.598, 6.046], [4.627, 8.132, 5.694], [0.841, 7.464, 6.798], [4.285, 0.281, 5.628], [5.94, 3.022, 9.952], [3.33, 2.522, 13.958], [2.111, 8.014, 15.317], [0.6, 8.572, 14.661], [4.343, 5.45, 5.942], [10.334, 6.856, 9.48], [5.751, 6.115, 12.916], [8.331, 3.562, 10.99], [9.366, 5.206, 12.845], [0.333, 3.463, 11.79], [2.942, 5.698, 10.398], [0.443, 8.119, 13.16], [1.712, 0.873, 5.563], [0.244, 5.076, 12.022], [5.734, 1.964, 12.472], [4.007, 3.185, 24.413], [6.791, 8.493, 21.188], [0.76, 10.16, 14.79], [9.207, 8.431, 26.367], [1.58, 8.511, 21.186], [10.504, 3.18, 25.995], [2.593, 8.432, 24.894], [5.256, 3.18, 25.997], [6.728, 10.18, 24.605], [6.858, 1.289, 20.783], [6.198, 5.468, 18.705], [9.256, 6.68, 24.41], [9.477, 10.21, 22.279], [9.207, 1.433, 26.367], [10.504, 6.68, 25.995], [10.505, 10.179, 25.996], [7.841, 1.43, 24.892], [1.738, 4.759, 21.188], [2.608, 6.67, 20.995], [4.456, 3.186, 22.319], [8.653, 4.238, 20.445], [9.256, 10.179, 24.41], [3.958, 8.433, 26.371], [6.882, 5.011, 20.838], [7.018, 0.916, 18.776], [3.958, 4.937, 26.371], [2.592, 4.934, 24.896], [4.126, 6.693, 22.368], [7.917, 6.812, 20.867], [1.148, 4.931, 26.418], [3.958, 1.434, 26.37], [9.208, 4.932, 26.368], [1.479, 6.682, 24.606], [0.514, 3.111, 20.908], [9.258, 3.181, 24.409], [6.401, 8.43, 26.415], [10.635, 1.371, 22.593], [6.729, 3.18, 24.606], [4.487, 6.567, 16.982], [5.255, 10.18, 25.996], [1.604, 1.373, 21.202], [8.078, 8.484, 22.793], [6.4, 1.43, 26.418], [8.184, 9.908, 20.703], [1.479, 3.181, 24.608], [1.479, 10.182, 24.607], [7.842, 4.93, 24.892], [8.065, 1.441, 22.653], [2.591, 1.432, 24.896], [9.38, 6.666, 22.298], [10.631, 7.097, 20.37], [7.841, 8.431, 24.892], [4.265, 10.212, 22.321], [2.948, 4.914, 22.831], [5.388, 1.418, 22.454], [4.007, 10.182, 24.412], [5.255, 6.68, 25.996], [6.728, 6.68, 24.605], [4.008, 6.683, 24.411], [10.636, 5.099, 22.35], [5.636, 10.133, 20.806], [1.15, 8.431, 26.419], [8.059, 4.9, 22.736], [2.877, 1.379, 22.788], [9.363, 3.116, 22.149], [5.388, 5.06, 22.296], [0.34, 10.163, 20.658], [1.15, 1.43, 26.419], [3.025, 3.145, 20.921], [6.4, 4.929, 26.417], [5.34, 8.374, 22.6], [10.604, 8.401, 22.531], [10.43, 2.694, 14.984], [5.051, 2.275, 14.19], [2.835, 10.154, 20.844], [0.798, 9.424, 11.587], [8.715, 2.654, 15.594], [2.068, 9.541, 17.568], [3.15, 8.009, 16.82], [5.315, 7.106, 18.721], [2.577, 0.791, 17.8], [4.294, 0.925, 18.15], [5.535, 3.66, 15.186], [2.827, 8.468, 22.788], [6.047, 3.151, 20.775], [5.03, 0.819, 15.182], [4.461, 9.134, 16.46], [5.854, 6.556, 14.433], [8.107, 4.212, 16.17], [9.939, 3.385, 18.982], [9.402, 2.041, 17.368], [6.214, 0.139, 16.987], [10.692, 6.492, 18.594], [6.402, 5.542, 16.079], [6.436, 8.467, 18.801], [7.445, 1.384, 15.678], [1.464, 1.571, 19.011], [5.3, 6.897, 20.576], [9.895, 8.036, 15.612], [2.311, 1.665, 16.313], [1.131, 4.933, 19.234], [1.433, 1.496, 14.266], [8.931, 1.82, 20.303], [3.629, 7.938, 18.798], [1.599, 6.881, 17.521], [1.677, 5.437, 12.713], [8.172, 2.993, 13.716], [7.584, 7.146, 16.663], [4.372, 8.55, 10.152], [9.031, 0.204, 18.782], [9.519, 5.357, 17.938]]}, "run_times": ["melt and quench of 2 cells with the learned potential PET-MAD, 64 runs (183 atoms): 2,363 to 5,221 s each on 4 vCPUs (AMD EPYC, Intel Xeon).", "r²SCAN relaxation in VASP, 128 runs (183 atoms): 1,918 to 6,652 s each on 16 vCPUs (AMD EPYC, Intel Xeon).", "HSE06 single point in VASP, 4 runs (183 atoms): 1,917 to 3,871 s each on 16 vCPUs (AMD EPYC)."]}